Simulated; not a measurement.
{"formula": "ErPt3", "space_group": "Pm-3m", "property": "relaxed structure and ground state", "method": {"name": "vdW-DF2", "program": "VASP 6.6.1", "in_general": "The crystal is relaxed with density functional theory in VASP, a plane-wave PAW code, using vdW-DF2, a nonlocal van der Waals functional, with spin. DFT starts from a learned potential's guess (PET-MAD or PET-OMat) where that lies near the starting structure, and from the starting structure too where the guess goes far. A few collinear magnetic orders are tried wherever a moment survives, and the relaxation keeps the starting symmetry unless such an order lowers it. All this is at 0 K, for perfectly ordered crystals, without zero-point energy, spin–orbit coupling or a Hubbard U. VASP gives the energies, forces and stresses, and our own optimiser moves the atoms and the cell, with the stress corrected for the finite cutoff.", "caveats": ["Holding 4f in the core can leave false steps in formation energy against La and Lu, which keep it in the valence. We haven't measured them in vdW-DF2. A frozen 4f shell overstates the lanthanides' contraction. In our r²SCAN tests against measured cells, insulators' volumes were typically 2% too large with Pr or Nd and 1 to 2% too small with Dy to Tm, against 0.5% too large with Y, La or Lu.", "Our PAW files hold the 4f electrons of Er in the core, as those of a trivalent ion, so its 4f moments and levels are left out unless a method treats that shell by name."]}, "notes": ["Er is calculated as trivalent, with its 4f electrons held in the core, so their moment and levels are left out.", "Holding 4f in the core can leave false steps in formation energy against La and Lu, which keep it in the valence. We haven't measured them in vdW-DF2. A frozen 4f shell overstates the lanthanides' contraction. In our r²SCAN tests against measured cells, insulators' volumes were typically 2% too large with Pr or Nd and 1 to 2% too small with Dy to Tm, against 0.5% too large with Y, La or Lu."], "values": {"volume_Å3_per_atom": 19.05, "density_g_per_cm3": 16.4, "formation_energy_eV_per_atom": -1.106, "band_gap_eV": 0.0, "magnetic_order_without_4f_moments": "none"}, "structure": {"cell": {"a": 4.239}, "sites": [["Er", "1a", 0, 0, 0], ["Pt", "3c", 0, 0.5, 0.5]], "relaxed_in": "vdW-DF2", "starting_structure": "a measured one from the Crystallography Open Database", "before_relaxation": {"space_group": "Pm-3m", "cell": {"a": 4.052}, "sites": [["Er", "1a", 0, 0, 0], ["Pt", "3c", 0, 0.5, 0.5]]}}, "measured": ["Measured at an unlisted temperature: a = 4.052 Å (Erdmann and Keller, Journal of Solid State Chemistry 7, 40, 1973; COD 1524324). The relaxed volume is 14.5% larger."], "notes_on_the_results": {"notes": ["Relaxed ErPt₃: space group Pm-3m, 4 atoms in the primitive cell, 19.05 Å³ per atom, 16.40 g/cm³", "Neighbours: Er has 12 Pt at 3.00 Å [cuboctahedron]. Pt has 4 Er at 3.00 Å and 8 Pt at 3.00 Å [cuboctahedron].", "Formation energy: −1.106 eV per atom, from hcp Er (space group P6_3/mmc) and fcc Pt (space group Fm-3m).", "Magnetism: no moments. No lower state came from starting with parallel or opposed spins. Er's 4f moment is left out, since its 4f electrons are held in the core.", "Band gap (vdW-DF2): none, so it is a metal. The density of states at the Fermi level, averaged over about 0.1 eV, is 0.82 per eV per atom."]}, "run_times": {"this_calculation": ["The learned potential PET-OMat, first guess at the structure, which DFT may not use (4 atoms): 12 s on 4 vCPUs (Intel Xeon).", "VASP, vdW-DF2 single point, 10 runs (light settings): from 15 s (4 atoms, 500 k-points) to 1.9 min (4 atoms, 500 k-points, spin-polarised) on 16 vCPUs, summing to 8.1 min.", "The learned potential PET-OMat, finite-difference Hessian to precondition DFT's relaxation, 2 runs (4 atoms): 8 s each on 4 vCPUs (Intel Xeon).", "VASP, vdW-DF2 relaxation, 2 runs (4 atoms, 3 steps): 47 s (256 k-points) and 1.7 min (1,458 k-points) on 16 vCPUs (AMD EPYC).", "VASP, vdW-DF2 single point with band energies (4 atoms, 9×9×9 k-mesh, bands at 68 k-points): 30 s on 16 vCPUs (AMD EPYC).", "Together these used 3.0 vCPU-hours."]}}